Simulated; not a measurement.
{"formula": "K3Ta2AsS11", "space_group": "Cc", "property": "relaxed structure and ground state", "method": {"name": "BLYP", "program": "dft", "in_general": "The crystal is relaxed with density functional theory in a plane-wave PAW code, using BLYP, a GGA functional, with spin. DFT starts from a learned potential's guess (PET-MAD or PET-OMat) where that lies near the starting structure, and from the starting structure too where the guess goes far. A few collinear magnetic orders are tried wherever a moment survives, and the relaxation keeps the starting symmetry unless such an order lowers it. All this is at 0 K, for perfectly ordered crystals, without zero-point energy, spin–orbit coupling, a Hubbard U or long-range dispersion forces."}, "structure": {"cell": {"a": 15.066, "b": 13.433, "c": 10.017, "beta": 98.58}, "sites": [["K", "4a", 0, 0.0686, 0], ["K", "4a", 0.1335, 0.4032, 0.7616], ["K", "4a", 0.249, 0.0621, 0.6424], ["Ta", "4a", 0.204, 0.2292, 0.2812], ["Ta", "4a", 0.3991, 0.2913, 0.1071], ["As", "4a", 0.4677, 0.1448, 0.851], ["S", "4a", 0.0394, 0.1619, 0.6929], ["S", "4a", 0.1089, 0.2894, 0.0727], ["S", "4a", 0.1226, 0.3517, 0.4159], ["S", "4a", 0.1412, 0.0846, 0.3333], ["S", "4a", 0.2187, 0.198, 0.0378], ["S", "4a", 0.3125, 0.4455, 0.0365], ["S", "4a", 0.3111, 0.4031, 0.2388], ["S", "4a", 0.326, 0.2566, 0.4782], ["S", "4a", 0.3689, 0.1753, 0.3175], ["S", "4a", 0.4104, 0.3008, 0.8595], ["S", "4a", 0.4244, 0.1056, 0.0588]], "relaxed_in": "BLYP", "starting_structure": "a measured one from the Crystallography Open Database", "before_relaxation": {"space_group": "Cc", "cell": {"a": 14.257, "b": 12.415, "c": 9.451, "beta": 100.12}, "sites": [["K", "4a", 0, 0.0671, 0], ["K", "4a", 0.1236, 0.4172, 0.7559], ["K", "4a", 0.2477, 0.0752, 0.6657], ["Ta", "4a", 0.2015, 0.2287, 0.2781], ["Ta", "4a", 0.3895, 0.2894, 0.094], ["As", "4a", 0.4659, 0.1484, 0.8279], ["S", "4a", 0.0386, 0.1686, 0.6828], ["S", "4a", 0.0967, 0.3052, 0.0686], ["S", "4a", 0.1202, 0.3489, 0.4289], ["S", "4a", 0.1321, 0.0787, 0.3321], ["S", "4a", 0.2045, 0.2043, 0.0201], ["S", "4a", 0.3028, 0.4581, 0.035], ["S", "4a", 0.3089, 0.4073, 0.2439], ["S", "4a", 0.336, 0.2475, 0.4804], ["S", "4a", 0.3691, 0.1612, 0.3073], ["S", "4a", 0.3999, 0.3108, 0.8359], ["S", "4a", 0.4057, 0.0947, 0.0237]]}}, "values": {"volume_Å3_per_atom": 29.48, "density_g_per_cm3": 3.0, "formation_energy_eV_per_atom": -0.886, "band_gap_eV": 1.86, "least_direct_gap_eV": 1.9, "magnetic_order": "none"}, "measured": ["Measured at 100 K: a = 14.257 Å, b = 12.415 Å, c = 9.451 Å and β = 100.12° (Bera et al., Journal of the American Chemical Society, 2008; COD 4101693). The relaxed volume is 21.7% larger. In the measured cell, the relaxed fractional coordinates put the farthest atom 0.33 Å from its measured place. One K atom's nearest As in the measured crystal lies at 3.34 Å, and in the relaxed one those two lie 3.80 Å apart. One As atom's 3 nearest S in the measured crystal lie at a mean of 2.25 Å, and in the relaxed one the same atoms lie at a mean of 2.31 Å. Either the calculation or the measurement may be at fault, since published coordinates are often much less sure than the cell."], "notes_on_the_results": {"notes": ["Relaxed K₃Ta₂AsS₁₁: space group Cc, 34 atoms in the primitive cell, 29.48 Å³ per atom, 3.00 g/cm³", "Neighbours: K1 has 9 S at 3.34 to 3.69 Å [1 more S at 4.02 Å]. K2 has 8 S at 3.49 to 3.98 Å [3 more S at 4.24 to 4.36 Å]. K3 has 7 S at 3.29 to 3.94 Å and 1 As at 3.79 Å [1 more S at 4.23 Å]. Ta1 has 7 S (6 at 2.26 to 2.56 and 1 at 2.91 Å) [distorted TaS₇ pentagonal bipyramid]. Ta2 has 7 S at 2.25 to 2.98 Å [distorted TaS₇ pentagonal bipyramid]. As has 3 S (1 at 2.27 and 2 at 2.33 Å) and 1 K at 3.79 Å. S1 and S4 have 1 Ta at 2.25 to 2.26 Å and 4 K at 3.29 to 3.69 Å. S2, S6 and S8 have 1 S at 2.11 to 2.13 Å, 1 Ta at 2.49 to 2.52 Å (S–S–Ta 65 to 66°) and 2 K at 3.34 to 3.60 Å. S3 and S11 have 1 As at 2.33 Å, 1 Ta at 2.55 to 2.58 Å (As–S–Ta 91 to 114°) and 2 K at 3.49 to 3.66 Å. S5 has 1 S at 2.13 Å, 2 Ta at 2.52 and 2.98 Å and 3 K (1 at 3.66, 1 at 3.69 and 1 at 3.98 Å). S7 has 1 S at 2.11 Å, 2 Ta at 2.50 and 2.91 Å and 2 K at 3.59 and 3.76 Å. S9 has 1 S at 2.12 Å, 2 Ta at 2.56 and 2.71 Å and 1 K at 3.94 Å. S10 has 1 As at 2.27 Å and 1 Ta at 2.52 Å (As–S–Ta 94°). The shortest Ta–Ta distance is 3.73 Å.", "Formation energy: −0.886 eV per atom, from bcc K (space group Im-3m), bcc Ta (space group Im-3m), grey As (space group R-3m) and orthorhombic S₈ (space group Fddd).", "Magnetism: no moments survive from a start with parallel spins.", "Band gap (BLYP): 1.86 eV, indirect, from the zone-boundary point k = (1, 0, 0) to a point near k = (0.89, 0, −0.56). At their nearest, the two edges' k-points lie 0.28 Å⁻¹ apart. The least direct gap is 1.90 eV, at a point near k = (0.23, 0.52, −0.33). Here k is in the reciprocal axes of the conventional cell."]}, "run_times": {"this_calculation": ["The learned potential PET-MAD, first guess at the structure, which DFT may not use (34 atoms): 16 s on 4 vCPUs (AMD EPYC).", "BLYP single point (34 atoms, 12 k-points, spin-polarised): 33 s on 4 vCPUs (AMD EPYC).", "BLYP single point (34 atoms, 48 k-points): 26 s on 16 vCPUs (Intel Xeon).", "BLYP relaxation (34 atoms, 12 k-points, 10 steps): 21 s on 16 vCPUs (Intel Xeon).", "BLYP single point with band energies, 3 runs (34 atoms, 12 k-points): from 42 s (bands at 30 k-points) to 70 s (bands at 49 k-points) on 16 vCPUs, summing to 2.9 min.", "Together these used 62 vCPU-minutes."]}}